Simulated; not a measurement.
{"formula": "Li2PbBeO4", "space_group": "I-4", "property": "spin–orbit splittings at the band edges", "method": {"name": "r²SCAN with spin–orbit coupling", "program": "dft", "known_error": "In our tests on 11 semiconductors with no atom heavier than tellurium, r²SCAN's split-off energies were typically 5% under the measured ones (in Carrier and Wei, arXiv:cond-mat/0403409), while its gaps are usually too narrow, and its spin splittings have had only one test against measurement (Sakano et al., arXiv:1205.3005)."}, "notes": ["The bands, and so the gap, were made self-consistent with spin–orbit coupling, with no atom moved.", "The remaining notes are on the crystal's structure and ground state.", "The gap in r²SCAN is typically 20 to 30% too narrow, by our tests."], "values": {"r²SCAN_gap_without_the_coupling_eV": 2.06, "r²SCAN_gap_with_the_coupling_eV": 2.08, "valence_top_at": "Γ", "conduction_bottom_at": "Γ", "valence_spin_splitting_meV": 0, "valence_spin_splitting_coefficient_α_eV_Å": "under 0.05", "conduction_spin_splitting_meV": 0, "conduction_spin_splitting_coefficient_α_eV_Å": "under 0.05"}, "structure": {"cell": {"a": 4.514, "c": 8.403}, "sites": [["Li", "2a", 0, 0, 0], ["Li", "2c", 0, 0.5, 0.25], ["Pb", "2b", 0, 0, 0.5], ["Be", "2d", 0, 0.5, 0.75], ["O", "8g", 0.205, 0.2691, 0.8573]], "relaxed_in": "r²SCAN", "starting_structure": "a calculated one from the Alexandria database"}, "ground_state": {"method": "r²SCAN", "program": "dft", "energy_above_hull_meV_per_atom": 58, "magnetic_order": "none"}, "notes_on_the_results": {"notes": ["Without the coupling, the valence edge at Γ has three levels within 83 meV. With it, the second pair of levels there lies 13 meV lower than the first, and the third 97 meV lower. The closest fit to one threefold level has a split-off energy of 26 meV. That doesn't count as a value, since unrelated levels can fit so small an energy by chance.", "Without the coupling, the conduction edge isn't a threefold level that lies clear of the other bands, so it gets no split-off energy.", "Spins at the valence edge: the band's two branches lie within 1 meV of each other. Near Γ they have no splitting that is linear in k, or one with a coefficient under 0.05 eV Å. The fit gives about 0.009, which is too small to be resolved here.", "Spins at the conduction edge: the band's two branches lie within 1 meV of each other. Near Γ they have no splitting that is linear in k, or one with a coefficient under 0.05 eV Å. The fit gives about 0.005, which is too small to be resolved here."]}, "run_times": {"this_property": ["r²SCAN+SOC single point with band energies (8 atoms, 5×5×5 k-mesh, with a search for the band edges over many further k-points): 19 s on 16 vCPUs (Intel Xeon)."]}}